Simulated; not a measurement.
{"material": "amorphous SiO₂/largely crystalline HfO₂ with an oxide layer of 50% Dy and 50% Sm", "family": "dipole layers between amorphous silica and largely crystalline hafnia", "design": {"dopant": "Dy", "codopant": "Sm", "share": 50}, "added_cations_1e14_per_cm2": {"Dy": 3.63, "Sm": 3.63}, "method": "Learned potentials made this structure. NEP89 quenched the two films, and PET-MAD relaxed them, and then, with every mass set to 25 u, melted the middle of the stack at 5000 K, held it at 3200 K for 4.5 ps, cooled it to 1400 K in 9 ps and then to 100 K, and relaxed it. r²SCAN in our DFT code at 500 eV (PAW, Γ point, dipole correction) then relaxed it for up to 12 steps, towards 0.12 eV/Å. Atoms tagged 0 stayed where the potentials put them, and those tagged 2 moved as one body. The undoped stacks' and crystalline oxides' values were calculated beforehand in our DFT code, with the same PAW files. A threshold shift is the vacuum step of a blank, which is the same stack with a layer of HfO₂, less this stack's. The learned potential is poor for open 4f shells, so it melted Y in place of Dy, and only the DFT relaxation tells the two apart. There Dy is trivalent, with its 4f electrons held in the core, so their levels are left out of the gap. The learned potential is poor for open 4f shells, so it melted Y in place of Sm, and only the DFT relaxation tells the two apart. There Sm is trivalent, with its 4f electrons held in the core, so their levels are left out of the gap.", "check_against_measurements": "This method missed its check: for six elements, differences between mean shifts were 0.32 V off, where 0.25 was allowed and predicting no change gives 0.44. That supports a large change's direction, and not its size. The other quantities are unchecked. Measured with Dy alone, in other stacks: about −0.25 V from a 1 nm cap, of which an unknown share reached the interface (Van Elshocht et al., Journal of Vacuum Science and Technology B 27, 209, 2009). No measured shift was compared for Sm.", "limits": "There is no silicon channel, gate metal or fixed charge, and the layer was put at the interface by hand. The potentials have no explicit long-range electrostatics. PET-MAD's energies favour large dipoles more than r²SCAN's do, so it probably exaggerates differences between layers. The slab's free faces can set its gap. The melt's height is fixed by an assumed volume for each oxide, which the added thickness mostly repeats.", "note": "This is one small glass. Its step scatters from glass to glass by 0.6 to 1.2 V, depending on the layer, so only the mean of many is a prediction. A state's shares are as our DFT code divides it among the atoms, and another division would give other shares.", "caution": "Some of these results are doubtful; see the notes after them.", "zero_of_the_shifts": "The blank only adds HfO₂ to HfO₂, which should shift nothing, yet its vacuum step lies 0.26 ± 0.05 V from that of the stack with no layer, for an unknown cause. So the zero of these shifts is unsure by about that much, and those from the blank were mostly more negative than the measured ones.", "threshold_shift_of_all_cells_V": {"mean": -0.524, "standard_error": 0.077, "cells": 128, "mean_from_the_stack_with_no_layer": -0.259}, "r2SCAN": {"vacuum_step_hafnia_less_silica_eV": -0.617, "slab_gap_eV": 4.232, "highest_filled_state_shares": {"Si": 0.01, "O": 0.94, "Hf": 0.0, "Sm": 0.03, "Dy": 0.02}, "lowest_empty_state_shares": {"Si": 0.1, "O": 0.6, "Hf": 0.08, "Sm": 0.16, "Dy": 0.07}, "threshold_shift_V": -1.466, "largest_force_left_eV_per_angstrom": 0.884, "dopants": {"Dy": {"effective_coordination_number": 5.61, "oxygen_bond_angstrom": 2.261, "share_of_its_oxygens_on_Si": 0.41, "share_of_its_oxygens_on_Hf": 0.41}, "Sm": {"effective_coordination_number": 6.12, "oxygen_bond_angstrom": 2.365, "share_of_its_oxygens_on_Si": 0.21, "share_of_its_oxygens_on_Hf": 0.68}}, "Si_O_Si_bridges": 44, "oxygens_on_one_Si": 9, "O_O_bonds": 0}, "structure_from_the_learned_potentials": {"cell_angstrom": [10.5, 10.5, 29.0], "elements": "Si Si Si O O Si O Si O O O O O Si O Si O Si O O O Si O O Si O O O O O Si Si Si O Si Si O Si O O O O Si O Si O O O O O Si Si O O O Si Si O O O Si O O Si O O O O O O O O Hf O O O Hf O O O O O O O O O O O Hf Hf O O O O Hf O Hf Hf Hf Hf Hf O O O O Hf O Hf O Hf Hf O O O O Hf O O Hf O Hf Hf Hf O O Hf Hf O Hf Hf O O O O Hf O O O O O O O O O Sm O Dy O Dy O O O Dy O Dy Sm Sm O O O Sm O O O", "tags": "10000010011110101010001000001111110011000001101000111111111011110110100012221221221222211111122111212121121212221121112221122111221221211122122111111111111111111111", "positions_angstrom": [[4.468, 6.36, 11.846], [4.351, 6.326, 8.736], [2.448, 8.462, 7.887], [2.838, 4.144, 6.047], [7.627, 9.33, 5.189], [5.653, 1.527, 7.636], [5.273, 0.633, 8.919], [7.677, 0.293, 5.884], [6.146, 0.677, 6.317], [2.088, 2.577, 11.958], [7.867, 6.548, 18.091], [4.02, 6.383, 10.313], [4.059, 7.674, 12.698], [7.079, 5.138, 5.989], [8.668, 10.251, 11.951], [1.261, 4.443, 6.297], [10.49, 6.624, 10.437], [0.442, 7.311, 6.238], [4.49, 9.304, 10.753], [1.574, 8.473, 6.503], [0.241, 3.421, 5.496], [9.214, 2.897, 5.812], [8.673, 5.286, 11.956], [8.537, 1.519, 5.153], [8.112, 7.9, 5.819], [5.745, 7.101, 8.577], [7.882, 7.853, 7.44], [10.353, 6.924, 7.688], [10.123, 4.075, 10.176], [5.176, 10.2, 13.217], [0.007, 7.692, 9.214], [9.584, 10.387, 10.567], [7.652, 6.514, 11.589], [8.268, 7.746, 12.415], [7.291, 6.694, 8.429], [4.309, 4.074, 6.725], [2.639, 6.1, 17.967], [8.713, 9.103, 13.239], [3.362, 9.729, 8.235], [4.557, 2.524, 7.038], [8.149, 4.062, 5.428], [8.451, 0.153, 7.301], [8.473, 1.536, 8.17], [9.601, 8.979, 9.725], [4.058, 10.327, 9.575], [7.405, 5.312, 7.581], [1.476, 8.349, 9.17], [3.285, 7.091, 7.801], [7.002, 2.208, 8.24], [9.685, 7.836, 5.385], [4.064, 9.344, 12.382], [10.139, 5.273, 11.267], [7.82, 6.672, 9.957], [2.732, 10.107, 12.77], [1.19, 2.184, 9.404], [0.496, 6.88, 16.539], [1.718, 1.442, 10.762], [8.934, 1.081, 9.669], [0.819, 5.537, 15.715], [4.376, 4.826, 8.16], [2.22, 4.228, 11.807], [6.095, 6.142, 11.976], [3.5, 5.089, 12.492], [0.982, 3.765, 9.343], [0.984, 4.418, 7.916], [2.214, 4.444, 10.199], [3.136, 0.894, 10.323], [9.368, 2.627, 7.41], [0.548, 0.381, 11.09], [7.318, 6.586, 5.255], [1.026, 5.926, 5.659], [5.529, 4.662, 5.8], [1.42, 9.897, 19.678], [3.782, 6.385, 22.025], [6.269, 1.139, 23.784], [3.782, 9.885, 22.026], [6.56, 2.786, 19.728], [6.312, 6.386, 21.827], [1.064, 6.381, 21.848], [5.153, 4.627, 20.189], [6.268, 4.637, 23.781], [3.47, 1.132, 23.845], [5.204, 8.119, 20.171], [8.709, 8.133, 23.847], [1.024, 4.632, 23.804], [6.269, 8.142, 23.777], [9.038, 2.878, 22.033], [7.684, 1.027, 19.924], [6.511, 9.841, 19.74], [0.37, 9.75, 15.82], [7.764, 4.57, 16.374], [10.442, 4.66, 20.169], [5.248, 6.263, 18.23], [6.311, 9.892, 21.823], [2.321, 6.382, 23.428], [9.673, 7.878, 16.363], [1.351, 6.306, 19.717], [8.808, 4.529, 18.094], [10.156, 1.13, 22.327], [9.158, 1.065, 18.376], [7.562, 9.884, 23.412], [10.38, 8.033, 20.17], [1.066, 9.884, 21.847], [5.26, 9.993, 18.184], [2.502, 4.556, 19.962], [2.32, 2.881, 23.427], [7.866, 2.649, 18.076], [10.153, 4.63, 22.33], [10.38, 3.048, 18.084], [7.562, 6.383, 23.414], [2.321, 9.883, 23.428], [9.038, 9.881, 22.03], [7.717, 8.182, 19.981], [5.215, 2.938, 18.181], [6.313, 2.882, 21.825], [1.238, 2.941, 19.704], [5.13, 1.166, 20.128], [7.641, 4.596, 19.72], [7.561, 2.88, 23.413], [3.469, 8.132, 23.844], [4.9, 4.635, 22.308], [3.93, 4.621, 18.48], [6.52, 6.456, 19.777], [1.066, 2.877, 21.845], [3.784, 2.884, 22.029], [9.156, 8.146, 18.531], [3.921, 1.135, 18.331], [4.676, 4.872, 16.07], [4.899, 8.136, 22.306], [4.901, 1.135, 22.307], [0.008, 6.362, 18.081], [1.025, 8.134, 23.805], [8.708, 4.63, 23.845], [2.653, 10.09, 18.034], [10.154, 8.133, 22.33], [4.576, 1.137, 16.246], [0.01, 9.736, 18.186], [9.913, 0.95, 16.431], [1.025, 1.134, 23.804], [8.711, 1.129, 23.846], [10.392, 1.164, 20.046], [9.039, 6.382, 22.035], [3.468, 4.634, 23.842], [1.772, 0.581, 15.407], [6.037, 2.932, 15.961], [2.433, 1.237, 19.88], [6.327, 10.019, 16.16], [0.849, 4.957, 12.354], [6.869, 1.056, 13.289], [1.661, 8.029, 16.321], [5.25, 8.113, 16.129], [10.131, 9.243, 13.986], [3.492, 1.281, 14.14], [2.583, 2.904, 17.884], [1.065, 2.499, 16.22], [3.73, 8.142, 17.882], [6.383, 6.32, 16.366], [5.371, 2.492, 13.813], [7.525, 9.485, 14.225], [2.372, 8.094, 19.736], [2.868, 5.268, 14.96], [2.406, 3.279, 14.699], [7.277, 1.338, 15.313], [7.911, 9.82, 17.952]]}, "structure_after_r2SCAN": {"cell_angstrom": [10.5, 10.5, 29.0], "elements": "Si Si Si O O Si O Si O O O O O Si O Si O Si O O O Si O O Si O O O O O Si Si Si O Si Si O Si O O O O Si O Si O O O O O Si Si O O O Si Si O O O Si O O Si O O O O O O O O Hf O O O Hf O O O O O O O O O O O Hf Hf O O O O Hf O Hf Hf Hf Hf Hf O O O O Hf O Hf O Hf Hf O O O O Hf O O Hf O Hf Hf Hf O O Hf Hf O Hf Hf O O O O Hf O O O O O O O O O Sm O Dy O Dy O O O Dy O Dy Sm Sm O O O Sm O O O", "tags": "10000010011110101010001000001111110011000001101000111111111011110110100012221221221222211111122111212121121212221121112221122111221221211122122111111111111111111111", "positions_angstrom": [[4.429, 6.2, 11.778], [4.351, 6.326, 8.736], [2.448, 8.462, 7.887], [2.838, 4.144, 6.047], [7.627, 9.33, 5.189], [5.653, 1.527, 7.636], [5.26, 0.652, 8.94], [7.677, 0.293, 5.884], [6.146, 0.677, 6.317], [1.72, 2.278, 11.856], [7.414, 6.47, 17.426], [3.968, 6.382, 10.269], [4.018, 7.527, 12.633], [7.079, 5.138, 5.989], [8.473, 10.088, 11.705], [1.261, 4.443, 6.297], [10.445, 6.566, 10.372], [0.442, 7.311, 6.238], [4.505, 9.23, 10.694], [1.574, 8.473, 6.503], [0.241, 3.421, 5.496], [9.214, 2.897, 5.812], [8.616, 5.108, 11.829], [8.537, 1.519, 5.153], [8.112, 7.9, 5.819], [5.745, 7.101, 8.577], [7.882, 7.853, 7.44], [10.353, 6.924, 7.688], [10.122, 3.987, 10.079], [4.936, 10.127, 13.113], [0.011, 7.646, 9.184], [9.476, 10.255, 10.419], [7.628, 6.358, 11.529], [8.329, 7.549, 12.333], [7.291, 6.694, 8.429], [4.309, 4.074, 6.725], [2.207, 6.04, 17.076], [8.555, 9.007, 13.043], [3.362, 9.729, 8.235], [4.557, 2.524, 7.038], [8.149, 4.062, 5.428], [8.451, 0.153, 7.301], [8.473, 1.536, 8.17], [9.505, 8.885, 9.55], [4.054, 10.3, 9.568], [7.405, 5.312, 7.581], [1.469, 8.338, 9.167], [3.285, 7.091, 7.801], [7.002, 2.208, 8.24], [9.685, 7.836, 5.385], [3.929, 9.148, 12.281], [10.104, 5.186, 11.161], [7.805, 6.598, 9.929], [2.53, 9.794, 12.585], [1.154, 2.08, 9.204], [-0.176, 6.779, 15.753], [1.567, 1.288, 10.564], [8.882, 1.058, 9.65], [0.236, 5.358, 15.09], [4.376, 4.826, 8.16], [2.096, 3.973, 12.127], [6.07, 6.034, 11.944], [3.495, 5.037, 12.388], [1.051, 3.695, 9.347], [0.984, 4.418, 7.916], [2.201, 4.183, 10.396], [3.078, 0.809, 10.328], [9.368, 2.627, 7.41], [0.471, 0.159, 10.862], [7.318, 6.586, 5.255], [1.026, 5.926, 5.659], [5.529, 4.662, 5.8], [0.833, 9.872, 18.906], [3.21, 6.362, 21.228], [5.697, 1.116, 22.987], [3.21, 9.861, 21.23], [6.042, 2.749, 18.972], [5.739, 6.362, 21.03], [0.492, 6.358, 21.051], [4.613, 4.603, 19.4], [5.696, 4.613, 22.985], [2.897, 1.108, 23.048], [4.641, 8.102, 19.365], [8.136, 8.11, 23.051], [0.451, 4.608, 23.008], [5.697, 8.118, 22.98], [8.466, 2.855, 21.236], [7.151, 1.016, 19.16], [5.989, 9.851, 18.97], [0.364, 9.952, 15.359], [7.47, 4.573, 15.627], [9.891, 4.658, 19.373], [4.834, 6.248, 17.466], [5.738, 9.869, 21.026], [1.748, 6.359, 22.631], [8.974, 7.671, 15.602], [0.825, 6.266, 18.963], [8.378, 4.523, 17.436], [9.584, 1.107, 21.531], [8.636, 1.061, 17.534], [6.989, 9.86, 22.615], [9.815, 8.066, 19.393], [0.493, 9.86, 21.05], [4.702, 10.005, 17.425], [1.973, 4.558, 19.132], [1.748, 2.857, 22.63], [7.374, 2.651, 17.313], [9.581, 4.606, 21.533], [9.926, 3.112, 17.324], [6.989, 6.36, 22.618], [1.748, 9.859, 22.631], [8.466, 9.858, 21.234], [7.16, 8.182, 19.201], [4.712, 2.885, 17.42], [5.741, 2.858, 21.028], [0.749, 2.923, 18.904], [4.569, 1.148, 19.34], [7.114, 4.542, 19.008], [6.989, 2.856, 22.617], [2.896, 8.109, 23.047], [4.328, 4.611, 21.512], [3.504, 4.604, 17.652], [6.043, 6.406, 19.028], [0.494, 2.853, 21.049], [3.212, 2.86, 21.232], [8.6, 8.13, 17.743], [3.382, 1.143, 17.505], [4.299, 4.912, 15.429], [4.327, 8.113, 21.509], [4.329, 1.111, 21.511], [-0.48, 6.361, 17.364], [0.452, 8.11, 23.008], [8.135, 4.606, 23.049], [1.981, 10.088, 17.05], [9.582, 8.109, 21.533], [4.149, 1.161, 15.515], [-0.514, 9.658, 17.383], [9.661, 1.056, 15.769], [0.453, 1.111, 23.008], [8.139, 1.106, 23.05], [9.856, 1.124, 19.213], [8.466, 6.359, 21.239], [2.895, 4.611, 23.046], [1.428, 0.955, 14.672], [5.727, 2.981, 15.237], [1.894, 1.17, 19.041], [5.761, 9.993, 15.412], [0.739, 4.971, 12.29], [6.626, 0.93, 12.696], [1.077, 7.822, 15.473], [4.637, 8.075, 15.372], [9.979, 9.329, 13.664], [3.203, 1.309, 13.473], [2.101, 2.915, 17.082], [0.595, 2.839, 15.393], [3.322, 8.117, 17.266], [6.099, 6.408, 15.517], [5.135, 2.41, 13.037], [7.233, 9.281, 13.854], [1.791, 8.09, 18.982], [2.486, 5.894, 14.55], [2.145, 3.641, 13.843], [6.975, 1.253, 14.682], [7.39, 9.824, 17.191]]}, "notes_on_the_results": {"known_limit": "Where our DFT code holds a lanthanide's 4f shell in the core, it uses pslibrary's PAW files with an added f projector. That projector was set by agreement with VASP, so a repeat in VASP isn't wholly independent. "}, "run_times": ["melt and quench of 2 cells with the learned potential PET-MAD, 64 runs (164 atoms): 3,714 to 6,602 s each on 4 vCPUs (AMD EPYC).", "r²SCAN relaxation in our DFT code, 128 runs (164 atoms): 125 to 1,239 s each on 16 vCPUs (AMD EPYC, Intel Xeon).", "HSE06 single point in our DFT code, 4 runs (164 atoms): 522 to 854 s each on 16 vCPUs (AMD EPYC, Intel Xeon)."]}